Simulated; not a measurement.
{"material": "amorphous Zr₆₆Pd₂₁N₁₃", "nominal_atomic_percent": {"N": 13.0, "Pd": 21.0, "Zr": 66.0}, "how_its_cells_were_made": "The learned potential PET-MAD-S 1.6 cooled 6 melts of about 100 atoms (starting temperature 3500 to 3700 K) at 77 to 82 K/ps, with its pressure corrected to DFT's, to 45% of their starting temperature, and then to 300 K in a few ps. VASP, in r²SCAN at one k-point, without spin, then relaxed each glass's atoms and volume at 0 K. Springs keep nitrogen atoms from pairing while a cell is hot, so a real melt might lose that nitrogen as gas. So fast a quench leaves more disorder than a real glass has, and the composition may really crystallise or unmix.", "cell": "Number 5 of 6. One cell's values scatter about the glass's.", "atoms_in_the_cell": {"N": 12, "Pd": 21, "Zr": 65}, "structure": {"method": "A learned potential's quench, relaxed in r²SCAN by VASP.", "cubic_cell_side_angstrom": 12.309, "positions_angstrom": {"N": [[2.55, 9.83, 5.34], [1.31, 0.09, 11.08], [1.3, 1.52, 4.59], [5.12, 5.92, 8.56], [9.32, 4.19, 9.74], [10.18, 0.85, 6.72], [9.45, 0.99, 9.41], [2.88, 3.45, 1.28], [11.02, 8.94, 4.28], [9.94, 11.91, 3.3], [3.31, 6.34, 10.59], [8.16, 11.82, 5.55]], "Pd": [[10.5, 9.13, 8.73], [8.12, 10.31, 0.54], [5.97, 3.53, 10.87], [6.21, 11.01, 8.53], [4.52, 6.97, 4.52], [0.55, 7.7, 8.54], [10.72, 10.53, 11.75], [7.36, 7.83, 0.05], [11.23, 6.2, 0.81], [5.25, 10.24, 1.2], [5.88, 2.63, 8.01], [1.88, 5.1, 4.45], [1.99, 5.37, 7.53], [2.47, 7.16, 2.64], [3.46, 10.49, 9.44], [7.8, 3.53, 6.13], [4.16, 0.57, 7.34], [6.38, 8.84, 5.28], [7.08, 8.68, 2.65], [12.06, 2.11, 1.23], [2.64, 11.29, 2.26]], "Zr": [[11.75, 6.87, 3.52], [10.85, 7.91, 11.2], [10.39, 10.96, 5.36], [6.84, 5.59, 4.33], [11.48, 1.01, 10.62], [12.07, 0.18, 3.45], [9.6, 4.85, 4.55], [10.83, 11.76, 8.34], [1.15, 6.02, 10.67], [3.55, 5.17, 0.09], [8.19, 8.11, 9.71], [0.79, 8.38, 1.01], [7.23, 2.54, 2.82], [1.07, 10.31, 7.06], [5.04, 0.37, 2.89], [6.61, 4.66, 0.96], [1.91, 0.45, 8.95], [8.21, 9.95, 7.07], [7.83, 11.14, 3.4], [2.29, 1.87, 2.65], [10.47, 9.83, 2.29], [4.09, 9.92, 6.88], [5.41, 2.51, 5.3], [8.97, 8.16, 4.43], [9.34, 1.35, 4.76], [8.8, 6.58, 1.99], [9.88, 3.68, 1.54], [1.88, 2.34, 11.62], [11.36, 8.15, 6.33], [4.57, 5.22, 6.52], [5.11, 7.24, 1.71], [2.49, 2.84, 5.98], [5.59, 6.57, 10.7], [3.85, 4.29, 9.4], [12.23, 1.25, 6.32], [11.22, 3.93, 11.19], [0.78, 9.65, 3.98], [9.72, 0.48, 1.3], [10.07, 2.83, 8.12], [8.7, 6.71, 6.83], [7.32, 4.85, 8.67], [3.39, 11.81, 11.93], [12.11, 3.2, 3.96], [3.25, 7.56, 8.78], [1.13, 4.73, 1.64], [8.46, 2.4, 10.81], [8.69, 5.57, 11.35], [10.6, 5.89, 8.91], [6.04, 7.7, 7.68], [0.67, 3.24, 8.84], [2.63, 12.08, 5.08], [5.98, 11.83, 5.59], [0.82, 10.15, 10.33], [6.76, 0.3, 0.35], [2.14, 7.61, 5.68], [4.63, 2.29, 0.6], [5.28, 0.91, 9.94], [5.69, 9.72, 10.81], [4.2, 9.65, 3.79], [12.03, 5.0, 6.33], [8.54, 11.53, 10.37], [8.1, 0.7, 7.54], [3.18, 8.34, 11.77], [0.51, 11.75, 0.69], [4.27, 4.35, 3.07]]}}, "density": {"method": "The volume that VASP's r²SCAN gave after the learned potential's quench.", "known_error": "Against 31 measured amorphous metals it was 3% high on average, and its root-mean-square error in a change was 9%.", "g_per_cm3": 7.42}, "resistivity": {"method": "Calculated by the Kubo–Greenwood formula, in r²SCAN without spin, by our plane-wave PAW DFT code, at 500 eV on a shifted 3×3×3 mesh. The formula's delta function is broadened to a half-width of 0.1 eV at 1/e of its height. The conductivity is averaged over the axes. The structure is VASP's relaxed one, with no thermal motion, so the temperature enters only by the Fermi function. Spin–orbit coupling, localisation beyond the cell, and a real sample's impurities, voids and surfaces are left out.", "known_error": "It narrowly missed our bar on 93 measured amorphous metals with under 40% of Mn, Fe and Co. It was about 10% low on average, and the root-mean-square error of the logarithm was 26% (32% among films), against 53% for one constant. By a split made afterwards, the 71 that are based on transition metals give 21% against 28%, with 83% of clearly different pairs in the right order, where our bar is 85%. All ten that measure over 300 µΩ cm came out at 0.4 to 0.7 of that. Only one of the 93 held nitrogen, and none was a boride or phosphide of an early transition metal.", "at_300_k_microohm_cm": 188.0, "at_other_broadenings_microohm_cm": {"0.05 eV": 190.0, "0.2 eV": 181.0, "0.4 eV": 175.0}, "notes_on_the_results": {"cautions": ["Among the checked alloys that were calculated at 100 to 200 µΩ cm, one constant did as well as this method (22%), so a small difference from another such alloy may not be real."]}}, "density_of_states": {"method": "Our sums over the same levels, in r²SCAN without spin, by our plane-wave PAW DFT code, each broadened by exp(−x²/s²) with s = 0.15 eV, and counting both spins.", "known_error": "It wasn't checked against measurements. A measured Sommerfeld coefficient is larger than the bare one, by the electrons' coupling to vibrations and spins.", "at_the_fermi_level_per_ev_and_atom": 0.79}, "run_times": ["r²SCAN ground state and Kubo–Greenwood sums in our DFT code (98 atoms): 343 s on 16 vCPUs (AMD EPYC)."]}